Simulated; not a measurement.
{"formula": "BiSbO4", "space_group": "C2/c", "property": "band gap's change with temperature", "method": {"name": "the non-adiabatic theory of Allen, Heine and Cardona, with r²SCAN's electrons and harmonic phonons from displaced atoms in a supercell", "program": "VASP 6.6.1, with our DFT code for the Born charges and the electronic permittivity; UPET 0.3.1 for the learned potentials; phonopy 4.13.0 to test the phonons; and our own scripts for the force constants, the longest polar waves and Fröhlich's estimate", "known_error": "In our tests on tetrahedral group IV, III–V and II–VI semiconductors, 12 slopes near 300 K were typically 12% off measurement, mostly too gentle, and 15 zero-point shifts 40% off (most against the values in Miglio et al., arXiv:2011.12765), mostly too large in size, but other crystals may err far more: in LiH the method missed nearly all of the gap's measured fall from 0 to 300 K."}, "notes": ["Each shift, and each change of the cell, is from the static crystal, whose atoms are at rest. A band edge's shift is positive upward in energy. The edges' wave vectors are the ground state's, and a real or warm crystal may order its valleys otherwise. Excitons, spin–orbit coupling and the phonons' anharmonicity are left out.", "The phonons were calculated in one supercell, of 96 atoms and with one wave vector for its electrons, and interpolated to a mesh of 16×16×14, with a correction for longer polar waves.", "A broadening of the levels by 20 meV leaves the polar phonons' part of the slope unsure by about 20%, and usually too steep.", "With Sb and Bi, spin–orbit coupling can change an edge and its shift.", "Fröhlich's binding, αħω, is what the field of the polar phonons alone would give a carrier at its band edge, and is only for comparison. Its mass is the square of the mean of √m over directions and over the edge's bands, a polar phonon's energy from the edge.", "A band edge's k is in the reciprocal vectors of the cell that is given.", "The remaining notes are on the crystal's structure and ground state.", "With spin–orbit coupling a gap in r²SCAN is usually too narrow, so it needn't be nearer the real one than the gap without."], "caution": "Some of these results are doubtful; see the notes after them.", "structure": {"cell": {"a": 12.056, "b": 4.917, "c": 5.507, "beta": 104.96}, "sites": [["Bi", "4e", 0, 0.2379, 0.25], ["Sb", "4c", 0.25, 0.25, 0], ["O", "8f", 0.0963, 0.0921, 0.9614], ["O", "8f", 0.1879, 0.4599, 0.6828]], "relaxed_in": "r²SCAN", "starting_structure": "a measured one from the Crystallography Open Database"}, "values": {"slope_at_300_K_meV_per_K": null, "zero_point_shift_meV": null, "shift_at_300_K_meV": null, "change_from_0_to_300_K_meV": null, "band_gap_at_300_K_in_r²SCAN_eV": null, "by_vibrations_at_a_fixed_lattice": {"slope_at_300_K_meV_per_K": -0.73, "zero_point_shift_meV": -429, "shift_at_300_K_meV": -555}, "valence_edge_at_a_fixed_lattice": {"at": "Γ", "slope_at_300_K_meV_per_K": 0.44, "zero_point_shift_meV": 242, "shift_at_300_K_meV": 321}, "conduction_edge_at_a_fixed_lattice": {"at": "the zone-boundary point k = (1, 0, 0)", "slope_at_300_K_meV_per_K": -0.29, "zero_point_shift_meV": -186, "shift_at_300_K_meV": -234}, "frohlich_coupling": {"hole": 4.3, "electron": 2.4}, "frohlich_binding_meV": {"hole": 249, "electron": 141}, "frohlich_mass_m_e": {"hole": 3.2, "electron": 1.0}, "mean_electronic_permittivity": 5.0, "mean_static_permittivity": 19.5, "mean_polar_phonon_meV": 58, "mean_phonon_meV": 44, "rms_displacement_along_one_axis_pm": {"O": {"0 K": 5.6, "300 K": 8.3}, "Sb": {"0 K": 2.8, "300 K": 5.5}, "Bi": {"0 K": 3.1, "300 K": 7.8}}}, "measured": ["Measured: static permittivity 20.1 (powder, dielectric measurement at 1 MHz).", "Measured: static permittivity 19.3 (powder, microwave dielectric measurement)."], "ground_state": {"method": "r²SCAN", "program": "our DFT code", "energy_above_hull_meV_per_atom": 0, "band_gap_eV": 3.36, "band_gap_with_spin_orbit_eV": 3.17, "magnetic_order": "none"}, "notes_on_the_results": {"notes": ["The thermal expansion is left out, since in the learned potential PET-OMAD, which relaxes the structure in place of DFT, some modes change so steeply with strain that the approximation fails by 300 K, as it does near a soft mode or in a very anharmonic crystal.", "Taken at face value it gives a mean linear coefficient of 11.8 × 10⁻⁶/K.", "Without the expansion there are no totals, and the values at a fixed lattice aren't those of a real crystal.", "Halving that mesh moves the shifts at 0 and 300 K by 15 and 8 meV, and the slope by 0.02 meV/K.", "In VASP's runs for the vibrations, the gap between the wave vectors of the ground state's edges is 3.30 eV before any shift.", "The remaining notes are on the crystal's structure and ground state.", "Without spin–orbit coupling, a wide gap in r²SCAN of an oxide of Bi is typically within about 10% of the measured edge of absorption."]}, "run_times": {"this_property": ["Our DFT code, r²SCAN single point (12 atoms, 60 k-points): 5 s on 4 vCPUs (AMD EPYC).", "Our DFT code, r²SCAN DFPT permittivity and Born charges with their ground state (12 atoms, 60 k-points, further k-points of its own for the field's response): 13 s on 16 vCPUs (AMD EPYC).", "The learned potential PET-OMAD, relaxation, and quasi-harmonic phonons in supercells (12-atom unit cell): 3.5 min on 4 vCPUs (AMD EPYC)."]}}